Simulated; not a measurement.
{"formula": "Li4MnFeO6", "space_group": "C2", "property": "effective masses", "method": {"name": "r²SCAN+U without spin–orbit coupling or phonons, as the bare bands' conductivity masses, averaged over each edge's carriers at 300 K", "program": "The DFT code and BoltzTraP2 26.3.1"}, "notes": ["A carrier's mass is the harmonic mean over directions.", "The distance to the next band is the least at one k-point, among the states within 0.1 eV of the edge.", "The moments are held in their order, which a real crystal may have lost at 300 K. Another order, even of nearly the same energy, can halve or double a heavy mass.", "These masses can depend strongly on the U, and with the same U two codes differed by a quarter in one of our tests. Real carriers in such a crystal may hop as small polarons, which are left out.", "The remaining notes are on the crystal's structure and ground state.", "In our tests on oxides, the gap in r²SCAN with a U missed measured ones by 0.5 eV on average, and was about as often too wide as too narrow.", "r²SCAN+U can choose the wrong magnetic order, or give one to a crystal that really has none."], "caution": "Some of these results are doubtful; see the notes after them.", "values": {"electron_mass_mₑ": 5.8, "electron_masses_by_direction_mₑ": {"at 3° from the normal to the ab plane": 5.0, "along b": 5.1, "at 3° from a": 8.4}, "electron_density_of_states_mass_mₑ": 5.5, "effective_density_of_conduction_states_at_300_K_per_cm3": 3.2e+20, "distance_to_the_next_conduction_band_of_its_spin_eV": 1.19, "hole_mass_mₑ": 3.1, "hole_masses_by_direction_mₑ": {"along b": 1.9, "at 16° from the normal to the ab plane": 2.3, "at 16° from a": 37}, "hole_density_of_states_mass_mₑ": 5.6, "effective_density_of_valence_states_at_300_K_per_cm3": 3.3e+20, "distance_to_the_next_valence_band_of_its_spin_eV": 0.76}, "structure": {"cell": {"a": 4.91, "b": 8.67, "c": 4.98, "beta": 108.28}, "sites": [["Li", "2a", 0, 0, 0], ["Li", "2a", 0, 0.3187, 0], ["Li", "2a", 0, 0.65, 0], ["Li", "2b", 0, 0.1577, 0.5], ["Mn", "2b", 0, 0.4963, 0.5], ["Fe", "2b", 0, 0.829, 0.5], ["O", "4c", 0.2229, 0.653, 0.7288], ["O", "4c", 0.2372, 0.4822, 0.2676], ["O", "4c", 0.243, 0.8385, 0.2814]], "relaxed_in": "r²SCAN+U (U = 1.7 eV on Mn and 2.5 eV on Fe)", "starting_structure": "a calculated one from the Open Quantum Materials Database"}, "ground_state": {"method": "r²SCAN+U", "program": "dft", "energy_above_hull_meV_per_atom": 10, "magnetic_order": "antiferromagnetic"}, "notes_on_the_results": {"notes": ["The gap of these bands, 0.57 eV, is well under HSE06's, 1.69, but HSE06 can overstate the gaps of such compounds, so either may be the nearer.", "The real crystal may be a metal, without these band edges.", "The magnetic cell is twice as large as the crystal's primitive cell. That folds the bands, so the next band can be the same one, brought from another wavevector."], "on_the_method": {"known_error": "We have no test on magnets or on bands as narrow as its electrons' and holes', whose masses depend strongly on the functional and the U, and whose real carriers often hop as small polarons."}}, "run_times": {"this_property": ["r²SCAN+U single point with band energies, 5 runs (24 atoms, 224 k-points, spin-polarised): from 14 s (bands at 1 k-point) to 2.5 min (bands at 320 k-points) on 16 vCPUs, summing to 5.8 min.", "BoltzTraP2, band interpolation and Boltzmann transport (24 atoms, 4 bands, 356 irreducible k-points): 3 s on 4 vCPUs (AMD EPYC).", "Together these used 93 vCPU-minutes."]}}